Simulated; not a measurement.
{"formula": "TiF4", "space_group": "I4/mmm", "property": "effective masses", "method": {"name": "r²SCAN+rVV10 without spin–orbit coupling or phonons, as the bare bands' conductivity masses, averaged over each edge's carriers at 300 K", "program": "The DFT code and BoltzTraP2 26.3.1", "known_error": "We have no test on bands as narrow as its holes', whose masses depend strongly on the functional, and whose real carriers often hop as small polarons, while in our tests the electrons' masses of 12 semiconductors were 8% off HSE06's."}, "notes": ["A carrier's mass is the harmonic mean over directions.", "The distance to the next band is the least at one k-point, among the states within 0.1 eV of the edge.", "Values are capped at 50 mₑ. A heavier mass is only rough, and the interpolation's noise can make it far too light.", "Coordinates of k are in the reciprocal axes of the conventional cell.", "The remaining notes are on the crystal's structure and ground state.", "The gap of a halide in r²SCAN+rVV10 is typically 25 to 35% too narrow, by our tests."], "caution": "The crystal's structure or ground state is in some doubt; see the notes after the results.", "values": {"electron_mass_mₑ": 1.5, "electron_masses_by_direction_mₑ": {"in the ab plane": 0.99, "along c": "over 50"}, "electron_density_of_states_mass_mₑ": 3.8, "effective_density_of_conduction_states_at_300_K_per_cm3": 1.9e+20, "conduction_bottom_at": "Γ", "distance_to_the_next_conduction_band_eV": 1.23, "hole_mass_mₑ": 3.4, "hole_masses_by_direction_mₑ": {"in the ab plane": 3.1, "along c": 4.2}, "hole_density_of_states_mass_mₑ": 9.2, "effective_density_of_valence_states_at_300_K_per_cm3": 7e+20, "valence_top_at": "zone-boundary point k = (0.5, 0.5, 0)", "distance_to_the_next_valence_band_eV": 0.0}, "structure": {"cell": {"a": 3.871, "c": 7.843}, "sites": [["Ti", "2a", 0, 0, 0], ["F", "4c", 0, 0.5, 0], ["F", "4e", 0, 0, 0.2269]], "relaxed_in": "r²SCAN+rVV10", "starting_structure": "a calculated one from the Alexandria database"}, "ground_state": {"method": "r²SCAN+rVV10", "program": "dft", "energy_above_hull_meV_per_atom": 48, "magnetic_order": "none"}, "notes_on_the_results": {"notes": ["Electrons, whose edge lies at Γ: 0.99 mₑ in the ab plane and 260 along c, with a harmonic mean of 1.49. Their density-of-states mass, with all bands and valleys, is 3.83 mₑ. At the edge's own wavevector, the next band lies 1.42 eV higher. Among the states within 0.1 eV of the edge, that vertical distance falls to about 1.23 eV.", "The remaining notes are on the crystal's structure and ground state.", "The crystal lies 48 meV per atom above another structure of this formula, one from our own calculations in space group P-42_1m.", "Another structure of this formula, one from the Materials Project in space group Pnma, lies 39 meV per atom below the crystal."]}, "run_times": {"this_property": ["r²SCAN+rVV10 single point with band energies, 5 runs (5 atoms, 147 k-points): from 5 s (bands at 89 k-points) to 14 s (bands at 287 k-points) on 4 vCPUs (Intel Xeon), summing to 44 s.", "BoltzTraP2, band interpolation and Boltzmann transport (5 atoms, 4 bands, 582 irreducible k-points): 10 s on 4 vCPUs (Intel Xeon).", "Together these used 3.6 vCPU-minutes."]}}